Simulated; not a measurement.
{"formula": "LaTiTaO6", "space_group": "Pna2_1", "property": "spontaneous polarisation and its reversal", "method": {"name": "r²SCAN, by the Berry phase along a path from a relaxed non-polar structure, at 0 K", "program": "The DFT code, with our own scripts for that structure, the path, the branch and the barrier", "known_error": "In our tests on 22 ferroelectric phases, the polarisation at 0 K was typically 28% from the one measured at finite temperature and usually too high, by half or more in all five with barriers under 5 meV per atom. At worst it was 6.6 times the measured one in SrBi₂Ta₂O₉ and 3.5 times in Sn₂P₂S₆, or 1.9 and 2.3 times other published values, which we took up only after seeing those misses. No measurement tests the barrier or the field."}, "notes": ["The polarisation by this route is the change from the reference, a non-polar structure halfway to the reversed crystal, on the one branch that the Berry phase follows over 7 points of a path from there to the crystal, which are interpolated and not relaxed. It is the charge that this route carries, and one that moves other atoms, or turns whole molecules, can give another size or the opposite sign.", "The reference was relaxed with its symmetry held, and is given with its own axes, origin and order of sites.", "The reference is the top of the path. Another route could be easier.", "The ideal field comes from the path's steepest slope of the energy against the polarisation, with the whole crystal turning over at once. Real crystals switch at far lower fields, by moving the walls between domains, if they don't break down first.", "Of five far references that were found, DFT was given only the one that a learned potential, PET-OMat, chose after relaxing each itself. No value here is the potential's.", "References were sought only in the crystal's primitive cell. An antipolar order that needs a larger cell wasn't tried, and could lie far lower, even below the crystal.", "The values leave out spin–orbit coupling.", "The remaining notes are on the crystal's structure and ground state.", "In a wide-gap oxide of Ti, V, Nb, Ta, Mo or W, the gap in r²SCAN is typically 0 to 15% below the measured edge of absorption, by our tests."], "caution": "Some of these results are doubtful; see the notes after them.", "values": {"spontaneous_polarisation_μC_per_cm2": null, "switching_barrier_upper_bound_meV_per_atom": 51.5, "polar_well_depth_upper_bound_meV_per_atom": 51.5, "ideal_switching_field_upper_bound_MV_per_cm": 785, "polarisation_by_this_route_μC_per_cm2": 2.4, "its_components_along_the_axes_μC_per_cm2": {"c": 2.5}, "quanta_between_branches_μC_per_cm2": {"c": 26.7}, "shifts_along_the_polarisation_Å": {"La": 0.01, "Ti": 0.05, "Ta": -0.03, "O1": 0.27, "O2": -0.27, "O3": 0.01, "O4": -0.01, "O5": -0.4, "O6": 0.4}, "reference_band_gap_eV": 3.34, "reference_energy_above_the_crystal_meV_per_atom": 51.5, "reference_structure": {"space_group": "Pnma", "cell": {"a": 10.409, "b": 7.609, "c": 5.711}, "sites": [["La", "4a", 0, 0, 0], ["Ti", "4c", 0.1464, 0.25, 0.4465], ["Ta", "4c", 0.35, 0.25, 0.943], ["O", "4c", 0.0386, 0.25, 0.7151], ["O", "4c", 0.1887, 0.25, 0.0916], ["O", "4c", 0.3041, 0.25, 0.5929], ["O", "4c", 0.4577, 0.25, 0.2192], ["O", "8d", 0.1368, 0.0023, 0.3924]]}}, "structure": {"cell": {"a": 10.974, "b": 5.46, "c": 7.556}, "sites": [["La", "4a", 0.0412, 0.0425, 0], ["Ti", "4a", 0.1424, 0.535, 0.256], ["Ta", "4a", 0.1456, 0.5374, 0.7448], ["O", "4a", 0.025, 0.2751, 0.2842], ["O", "4a", 0.0279, 0.2705, 0.7136], ["O", "4a", 0.1248, 0.6475, 0.4974], ["O", "4a", 0.1439, 0.4601, 0.0003], ["O", "4a", 0.2087, 0.8663, 0.1955], ["O", "4a", 0.2133, 0.8694, 0.8024]], "relaxed_in": "r²SCAN", "starting_structure": "a calculated one from the Materials Project"}, "ground_state": {"method": "r²SCAN", "program": "dft", "energy_above_hull_meV_per_atom": 0, "magnetic_order": "none"}, "notes_on_the_results": {"notes": ["The polarisation is given as this route's and not as the crystal's, since the route carries so little charge for its barrier that a field is unlikely to drive it.", "The shifts of the crystal's sites run from the reference to the crystal, and are measured from the mean of the O atoms. The largest shift in any direction is 0.81 Å, of O.", "The path has a gap at every point that was calculated.", "Another reference, in space group Pnna, lies 71.5 meV per atom above the crystal. Its unrelaxed path's barrier is 71.5 meV per atom. It gives the same polarisation.", "Another reference, in space group P2/c, lies 144 meV per atom above the crystal. Its unrelaxed path's barrier is 144 meV per atom. It gives the same polarisation.", "The search went on to far references, which take a large shear, or a shift of over 1.2 Å for some atom or 0.56 Å as a root mean square. Their paths' values are printed only for comparison, since a real crystal may well not switch by so long a route.", "A far one, in space group P2_1/c, lies 233 meV per atom above the crystal. Its unrelaxed path's barrier is 389 meV per atom, and it carries 105 μC/cm²."]}, "run_times": {"this_property": ["r²SCAN relaxation, 5 runs (36 atoms): from 12 s (24 k-points, 10 steps) to 53 s (24 k-points, 15 steps) on 16 vCPUs, summing to 2.1 min.", "r²SCAN single point, 4 runs (36 atoms): from 27 s (90 k-points) to 35 s (96 k-points) on 16 vCPUs (Intel Xeon), summing to 2.0 min.", "r²SCAN single point with band energies, 10 runs (36 atoms): from 13 s (18 k-points, bands at 19 k-points) to 60 s (24 k-points, bands at 75 k-points) on 16 vCPUs, summing to 5.4 min.", "r²SCAN single point with Berry-phase polarisation, 31 runs (36 atoms, 60 k-points): 11 to 68 s each on 16 vCPUs, summing to 15 min.", "The learned potential PET-OMat, screening of polarisation-switching paths (36 atoms, 5 paths): 82 s on 4 vCPUs (AMD EPYC).", "Together these used 6.6 vCPU-hours."]}}